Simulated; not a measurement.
{"material": "RuB₂ on BP(001)", "family": "metallic compounds on III–V and II–VI semiconductors", "design": {"semiconductor": "BP", "face": "(001)", "contact": "RuB2"}, "name": "RuB₂ on BP(001)", "semiconductor": "BP", "semiconductor_face": "(001)", "contact": "RuB2", "contact_structure": "relaxed from COD 1510818", "contact_space_group": "Pmmn", "spin": "none, so any magnetic order is left out", "terminating_element": null, "segregated_element": null, "method": "Periodic cells of alternating semiconductor and contact, each with two interfaces and its own orientation of the contact, which takes the strain. The learned potential PET-MAD chose each cell's endings and arrangement. Our DFT code then relaxed all but the semiconductor's middle in r²SCAN (PAW, 480 eV). A barrier joins r²SCAN's Fermi level to the bulk's HSE06 band edges through the electrostatic potential in that middle, with spin–orbit coupling in the valence edge. It and the interface energy are means of the cell's two interfaces. The interface energy is against the bulk semiconductor and the strained contact, whose strain energy is the learned potential's, at the chemical potentials given, and against the pure element for any added atoms. A relaxation has settled once its forces are under 0.12 eV/Å and the next step promises under 0.03 eV, or once they are under 0.35 eV/Å and two steps have gained under 0.03 eV.", "check_against_measurements": {"summary": "This method failed its comparison with measurements on such contacts. Against 47 published barriers of cleanly laid contacts on III–V crystals, nearly all pure metals and two on an antimony-covered face, it was 0.30 eV off (root mean square), and 0.19 eV too low on average. The difference between two contacts on one crystal was 0.22 eV off, which is worse than the 0.17 eV of predicting none, though the difference between two semiconductors under one metal did beat that. These compounds, the ordered alloys and interface energies are unchecked. So these values are this method's, and aren't known to be a real contact's.", "properties": {}}, "notes": ["every interface is clean and at 0 K; the search lets the outer 3 to 4 Å of each crystal mix, which for a reactive metal can take up most or all of the contact, as that may be only 11 Å thick", "the search is short and can miss the lowest arrangement, and the barriers have no image lowering or band bending", "the k-mesh is shifted to leave out the zone's centre, so states at a band's very edge aren't sampled; a negative barrier means that the Fermi level lies in the band, and its size is rough", "VASP supplied the band edges' small steps from the k-mesh to the true extrema, and the spin–orbit shift"], "electron_barrier_eV": 1.25, "hole_barrier_eV": 0.7, "hse06_band_gap_eV": 1.95, "interface_energy_J_per_m2": 2.0, "values_are": "means over the cells", "cells_without_a_result": 0, "barrier_standard_error_eV": 0.1, "barrier_standard_error_is": "from the 0.14 eV by which such a contact's cells usually scatter", "chemical_potentials_against_the_elements_eV": {"B": -0.23, "P": -0.74, "Ru": -0.47}, "cells": [{"contact_face": "(010)", "contact_strains_percent": [6.5, -0.1], "area_angstrom2": 61.6, "formula": "B115P60Ru36", "electron_barrier_eV": 1.21, "hole_barrier_eV": 0.74, "interface_energy_J_per_m2": 2.13, "rough_electron_barriers_at_the_semiconductors_upper_and_lower_faces_from_the_field_in_its_middle_eV": [1.27, 1.15], "k_mesh": [4, 4, 1], "largest_force_eV_per_angstrom": 0.118, "relaxation_settled": true, "thickest_mixed_layer_angstrom": 0.3, "contact_atoms": 96, "contact_atoms_over_3.6_angstrom_from_the_semiconductors": 64, "structure_from_the_learned_potential": {"lattice_angstrom": [[3.205, 6.409, 0.0], [-6.409, 6.409, 0.0], [-1.592, -0.449, 37.601]], "species": ["B", "B", "B", "B", "B", "Ru", "Ru", "Ru", "Ru", "Ru", "B", "B", "B", "B", "B", "B", "B", "B", "B", "B", "Ru", "Ru", "Ru", "Ru", "Ru", "P", "P", "P", "Ru", "P", "P", "P", "B", "B", "B", "B", "B", "B", "P", "P", "P", "P", "P", "P", "B", "B", "B", "B", "B", "B", "P", "P", "P", "P", "P", "P", "B", "B", "B", "B", "B", "B", "P", "P", "P", "P", "P", "P", "B", "B", "B", "B", "B", "B", "P", "P", "P", "P", "P", "P", "B", "B", "B", "B", "B", "B", "P", "P", "P", "P", "P", "P", "B", "B", "B", "B", "B", "B", "P", "P", "P", "P", "P", "P", "B", "B", "B", "B", "B", "B", "P", "P", "P", "P", "P", "P", "B", "B", "B", "B", "B", "B", "P", "P", "P", "P", "P", "P", "B", "B", "B", "B", "B", "B", "P", "P", "P", "P", "P", "P", "B", "Ru", "Ru", "Ru", "Ru", "Ru", "B", "B", "B", "B", "B", "B", "B", "B", "B", "B", "Ru", "Ru", "Ru", "Ru", "Ru", "B", "B", "B", "B", "B", "B", "B", "B", "B", "B", "Ru", "Ru", "Ru", "Ru", "Ru", "B", "B", "B", "B", "B", "B", "B", "B", "B", "B", "Ru", "Ru", "Ru", "Ru", "Ru", "B", "B", "B", "B", "B", "B", "B", "B", "B", "B", "Ru", "Ru", "Ru", "Ru", "Ru", "B", "B", "B", "B", "B"], "cartesian_positions_angstrom": [[-3.092, 11.476, -15.111], [-3.713, 6.352, -15.111], [-1.161, 7.639, -15.11], [0.752, 3.795, -15.108], [-1.799, 2.519, -15.108], [-2.207, 9.639, -14.238], [-2.791, 4.535, -14.22], [-4.76, 8.39, -14.215], [2.307, 7.122, -14.215], [-0.228, 5.828, -14.214], [0.709, 3.769, -13.302], [-3.67, 6.352, -13.279], [-1.142, 7.642, -13.279], [-3.069, 11.428, -13.275], [-1.793, 2.532, -13.27], [-4.493, 4.686, -12.867], [0.649, 7.26, -12.832], [-1.903, 5.998, -12.781], [-3.888, 9.763, -12.762], [-0.031, 2.139, -12.688], [-5.401, 6.562, -12.215], [-0.384, 9.221, -12.108], [1.615, 5.28, -12.103], [-2.802, 7.81, -12.045], [-1.014, 4.159, -12.009], [-4.427, 9.665, -10.748], [-1.664, 6.275, -10.453], [-2.063, 2.933, -10.415], [-0.037, 2.019, -10.417], [1.643, 6.529, -10.205], [-1.491, 10.026, -10.143], [-4.828, 5.907, -10.139], [-3.176, 9.661, -9.208], [-0.039, 6.496, -9.202], [-3.18, 6.293, -9.149], [-3.201, 12.76, -9.057], [-3.223, 3.257, -8.932], [0.019, 3.234, -8.884], [-3.201, 7.995, -8.09], [-0.009, 4.899, -7.984], [-0.049, 8.013, -7.948], [-3.236, 11.183, -7.923], [0.029, 1.563, -7.886], [-3.15, 4.825, -7.864], [-1.641, 8.009, -6.834], [-4.748, 8.004, -6.828], [1.574, 7.998, -6.809], [-1.603, 11.212, -6.8], [1.592, 4.811, -6.8], [-1.577, 4.83, -6.762], [-1.595, 3.202, -5.67], [-1.603, 6.429, -5.658], [-1.614, 9.607, -5.679], [-4.797, 6.405, -5.672], [1.605, 3.198, -5.681], [1.599, 6.407, -5.662], [3.209, 6.415, -4.537], [0.004, 3.194, -4.535], [-0.001, 6.418, -4.527], [-0.003, 9.611, -4.541], [-3.204, 6.408, -4.528], [-3.207, 9.617, -4.536], [0.0, 1.602, -3.399], [0.0, 4.807, -3.399], [0.0, 8.012, -3.399], [-3.205, 4.807, -3.399], [-3.205, 8.012, -3.399], [-3.205, 11.216, -3.399], [-1.602, 11.216, -2.266], [-4.807, 8.012, -2.266], [1.602, 4.807, -2.266], [1.602, 8.012, -2.266], [-1.602, 4.807, -2.266], [-1.602, 8.012, -2.266], [-4.807, 6.409, -1.133], [1.602, 3.205, -1.133], [1.602, 6.409, -1.133], [-1.602, 3.205, -1.133], [-1.602, 6.409, -1.133], [-1.602, 9.614, -1.133], [0.0, 9.614, 0.0], [-3.205, 6.409, 0.0], [-3.205, 9.614, 0.0], [3.205, 6.409, 0.0], [0.0, 3.205, 0.0], [0.0, 6.409, 0.0], [-3.205, 4.807, 1.133], [-3.205, 8.012, 1.133], [-3.205, 11.216, 1.133], [0.0, 1.602, 1.133], [0.0, 4.807, 1.133], [0.0, 8.012, 1.133], [1.602, 8.012, 2.266], [-1.602, 4.807, 2.266], [-1.602, 8.012, 2.266], [-1.602, 11.216, 2.266], [-4.807, 8.012, 2.266], [1.602, 4.807, 2.266], [-1.602, 3.205, 3.399], [-1.602, 6.409, 3.399], [-1.602, 9.614, 3.399], [-4.807, 6.409, 3.399], [1.602, 3.205, 3.399], [1.602, 6.409, 3.399], [3.204, 6.419, 4.537], [-0.0, 3.208, 4.538], [0.001, 6.405, 4.538], [0.0, 9.604, 4.537], [-3.207, 6.403, 4.529], [-3.203, 9.621, 4.528], [-0.002, 1.613, 5.683], [0.001, 4.806, 5.681], [-0.0, 8.0, 5.682], [-3.204, 4.796, 5.668], [-3.205, 8.012, 5.646], [-3.21, 11.226, 5.667], [-4.784, 8.04, 6.788], [-1.607, 11.214, 6.792], [-1.626, 7.984, 6.789], [-1.605, 4.788, 6.81], [1.607, 4.822, 6.818], [-1.604, 1.602, 6.832], [-4.787, 6.439, 7.896], [-1.631, 9.583, 7.904], [-1.624, 6.376, 7.948], [-4.784, 9.638, 7.96], [-1.622, 3.206, 7.979], [1.617, 6.408, 7.987], [-0.079, 9.597, 9.049], [-6.334, 6.443, 9.05], [0.029, 3.204, 9.072], [-0.041, 6.405, 9.076], [-3.22, 6.377, 9.097], [-3.188, 9.612, 9.126], [-0.012, 4.791, 10.159], [-2.779, 11.273, 10.202], [-3.218, 7.964, 10.211], [-3.626, 4.758, 10.221], [-0.072, 8.024, 10.245], [0.078, 1.608, 10.269], [-1.614, 1.643, 11.165], [-1.809, 8.568, 11.959], [-4.607, 7.608, 12.016], [2.662, 5.977, 12.051], [-2.563, 3.596, 12.168], [0.011, 4.913, 12.312], [-3.511, 5.527, 12.818], [0.964, 2.932, 12.837], [-1.599, 1.668, 12.856], [-0.937, 6.795, 12.865], [-2.854, 10.617, 12.869], [-2.767, 7.167, 13.254], [-5.282, 5.923, 13.267], [1.787, 4.559, 13.292], [-0.814, 3.32, 13.34], [-0.152, 8.477, 13.364], [-1.189, 10.5, 14.218], [-1.862, 5.377, 14.258], [-3.734, 9.189, 14.256], [0.078, 1.508, 14.286], [0.719, 6.657, 14.299], [-2.758, 7.195, 15.122], [-5.317, 5.911, 15.118], [1.747, 4.614, 15.137], [-0.191, 8.477, 15.165], [-0.828, 3.341, 15.162], [0.975, 2.948, 15.647], [-0.964, 6.797, 15.657], [-2.868, 10.645, 15.635], [-1.595, 1.685, 15.669], [-3.533, 5.529, 15.653], [0.061, 4.78, 16.534], [-1.876, 8.635, 16.533], [2.616, 6.065, 16.525], [-2.51, 3.515, 16.549], [-4.442, 7.351, 16.533], [0.971, 2.956, 17.431], [-0.958, 6.803, 17.43], [-2.875, 10.649, 17.422], [-1.597, 1.676, 17.441], [-3.523, 5.523, 17.428], [1.729, 4.649, 17.929], [-0.203, 8.493, 17.93], [-5.329, 5.93, 17.929], [-0.836, 3.367, 17.933], [-2.766, 7.212, 17.928], [-3.768, 9.224, 18.819], [0.717, 6.659, 18.821], [-1.207, 10.506, 18.819], [0.078, 1.531, 18.821], [-1.848, 5.38, 18.818], [1.722, 4.646, 19.712], [-0.2, 8.494, 19.711], [-5.328, 5.928, 19.713], [-0.841, 3.365, 19.711], [-2.764, 7.214, 19.71], [0.962, 2.958, 20.208], [-0.959, 6.806, 20.208], [-2.88, 10.647, 20.212], [-1.598, 1.674, 20.209], [-3.521, 5.523, 20.209], [0.046, 4.789, 21.101], [-1.873, 8.637, 21.102], [2.614, 6.062, 21.108], [-2.516, 3.506, 21.092], [-4.439, 7.352, 21.104], [0.949, 2.954, 21.988], [-0.954, 6.811, 21.983], [-2.879, 10.645, 21.996], [-1.6, 1.67, 21.985], [-3.508, 5.517, 21.988]]}, "structure_relaxed_in_r2scan": {"lattice_angstrom": [[3.205, 6.409, 0.0], [-6.409, 6.409, 0.0], [-1.587, -0.4, 37.573]], "species": ["B", "B", "B", "B", "B", "Ru", "Ru", "Ru", "Ru", "Ru", "B", "B", "B", "B", "B", "B", "B", "B", "B", "B", "Ru", "Ru", "Ru", "Ru", "Ru", "P", "P", "P", "Ru", "P", "P", "P", "B", "B", "B", "B", "B", "B", "P", "P", "P", "P", "P", "P", "B", "B", "B", "B", "B", "B", "P", "P", "P", "P", "P", "P", "B", "B", "B", "B", "B", "B", "P", "P", "P", "P", "P", "P", "B", "B", "B", "B", "B", "B", "P", "P", "P", "P", "P", "P", "B", "B", "B", "B", "B", "B", "P", "P", "P", "P", "P", "P", "B", "B", "B", "B", "B", "B", "P", "P", "P", "P", "P", "P", "B", "B", "B", "B", "B", "B", "P", "P", "P", "P", "P", "P", "B", "B", "B", "B", "B", "B", "P", "P", "P", "P", "P", "P", "B", "B", "B", "B", "B", "B", "P", "P", "P", "P", "P", "P", "B", "Ru", "Ru", "Ru", "Ru", "Ru", "B", "B", "B", "B", "B", "B", "B", "B", "B", "B", "Ru", "Ru", "Ru", "Ru", "Ru", "B", "B", "B", "B", "B", "B", "B", "B", "B", "B", "Ru", "Ru", "Ru", "Ru", "Ru", "B", "B", "B", "B", "B", "B", "B", "B", "B", "B", "Ru", "Ru", "Ru", "Ru", "Ru", "B", "B", "B", "B", "B", "B", "B", "B", "B", "B", "Ru", "Ru", "Ru", "Ru", "Ru", "B", "B", "B", "B", "B"], "cartesian_positions_angstrom": [[-3.086, 11.459, -15.072], [-3.717, 6.326, -15.081], [-1.16, 7.604, -15.068], [0.754, 3.761, -15.075], [-1.792, 2.486, -15.067], [-2.196, 9.597, -14.24], [-2.803, 4.495, -14.214], [-4.743, 8.368, -14.187], [2.31, 7.079, -14.2], [-0.228, 5.777, -14.2], [0.72, 3.764, -13.273], [-3.677, 6.297, -13.27], [-1.124, 7.588, -13.252], [-3.062, 11.39, -13.261], [-1.808, 2.506, -13.247], [-4.492, 4.646, -12.828], [0.654, 7.216, -12.795], [-1.913, 5.976, -12.723], [-3.873, 9.78, -12.752], [-0.035, 2.153, -12.675], [-5.402, 6.55, -12.227], [-0.405, 9.195, -12.084], [1.615, 5.265, -12.105], [-2.815, 7.8, -12.069], [-1.026, 4.154, -12.038], [-4.382, 9.612, -10.739], [-1.66, 6.272, -10.444], [-2.067, 2.922, -10.418], [-0.027, 2.05, -10.44], [1.648, 6.561, -10.197], [-1.496, 10.045, -10.138], [-4.856, 5.936, -10.128], [-3.16, 9.668, -9.192], [-0.046, 6.511, -9.202], [-3.189, 6.311, -9.158], [-3.216, 12.744, -9.016], [-3.224, 3.265, -8.94], [-0.003, 3.22, -8.865], [-3.195, 7.999, -8.076], [-0.005, 4.895, -7.987], [-0.053, 8.024, -7.941], [-3.232, 11.182, -7.898], [0.022, 1.573, -7.872], [-3.156, 4.836, -7.866], [-1.639, 8.014, -6.827], [-4.753, 7.999, -6.823], [1.571, 8.002, -6.806], [-1.6, 11.209, -6.785], [1.588, 4.808, -6.792], [-1.575, 4.833, -6.77], [-1.595, 3.204, -5.672], [-1.603, 6.429, -5.659], [-1.612, 9.607, -5.671], [-4.795, 6.406, -5.668], [1.601, 3.194, -5.678], [1.596, 6.409, -5.661], [3.208, 6.415, -4.536], [0.002, 3.193, -4.536], [-0.003, 6.419, -4.527], [-0.001, 9.611, -4.539], [-3.202, 6.407, -4.527], [-3.208, 9.617, -4.535], [0.0, 1.602, -3.399], [0.0, 4.807, -3.399], [0.0, 8.012, -3.399], [-3.205, 4.807, -3.399], [-3.205, 8.012, -3.399], [-3.205, 11.216, -3.399], [-1.602, 11.216, -2.266], [-4.807, 8.012, -2.266], [1.602, 4.807, -2.266], [1.602, 8.012, -2.266], [-1.602, 4.807, -2.266], [-1.602, 8.012, -2.266], [-4.807, 6.409, -1.133], [1.602, 3.205, -1.133], [1.602, 6.409, -1.133], [-1.602, 3.205, -1.133], [-1.602, 6.409, -1.133], [-1.602, 9.614, -1.133], [0.0, 9.614, 0.0], [-3.205, 6.409, 0.0], [-3.205, 9.614, 0.0], [3.205, 6.409, 0.0], [0.0, 3.205, 0.0], [0.0, 6.409, 0.0], [-3.205, 4.807, 1.133], [-3.205, 8.012, 1.133], [-3.205, 11.216, 1.133], [0.0, 1.602, 1.133], [0.0, 4.807, 1.133], [0.0, 8.012, 1.133], [1.602, 8.012, 2.266], [-1.602, 4.807, 2.266], [-1.602, 8.012, 2.266], [-1.602, 11.216, 2.266], [-4.807, 8.012, 2.266], [1.602, 4.807, 2.266], [-1.602, 3.205, 3.399], [-1.602, 6.409, 3.399], [-1.602, 9.614, 3.399], [-4.807, 6.409, 3.399], [1.602, 3.205, 3.399], [1.602, 6.409, 3.399], [3.205, 6.414, 4.536], [0.003, 3.203, 4.536], [0.003, 6.4, 4.536], [-0.002, 9.601, 4.534], [-3.209, 6.399, 4.528], [-3.204, 9.617, 4.53], [0.003, 1.606, 5.677], [0.005, 4.798, 5.677], [0.002, 7.995, 5.675], [-3.206, 4.789, 5.665], [-3.209, 8.006, 5.646], [-3.207, 11.223, 5.67], [-4.787, 8.034, 6.797], [-1.608, 11.206, 6.797], [-1.627, 7.969, 6.776], [-1.601, 4.774, 6.798], [1.609, 4.818, 6.823], [-1.596, 1.594, 6.821], [-4.781, 6.434, 7.907], [-1.629, 9.559, 7.89], [-1.622, 6.359, 7.923], [-4.787, 9.636, 7.964], [-1.612, 3.186, 7.96], [1.614, 6.414, 7.98], [-0.063, 9.572, 9.012], [-6.343, 6.43, 9.063], [0.022, 3.207, 9.094], [-0.048, 6.418, 9.067], [-3.203, 6.339, 9.09], [-3.18, 9.579, 9.12], [-0.063, 4.827, 10.159], [-2.749, 11.234, 10.166], [-3.214, 7.914, 10.211], [-3.558, 4.699, 10.182], [-0.083, 8.022, 10.231], [0.094, 1.616, 10.304], [-1.627, 1.674, 11.17], [-1.805, 8.613, 11.944], [-4.611, 7.598, 12.051], [2.708, 5.915, 11.926], [-2.561, 3.692, 12.18], [0.01, 4.959, 12.305], [-3.496, 5.561, 12.788], [0.955, 2.96, 12.838], [-1.613, 1.742, 12.847], [-0.921, 6.811, 12.784], [-2.853, 10.609, 12.816], [-2.759, 7.192, 13.238], [-5.27, 5.93, 13.23], [1.784, 4.59, 13.285], [-0.802, 3.334, 13.323], [-0.156, 8.528, 13.348], [-1.183, 10.517, 14.212], [-1.862, 5.405, 14.265], [-3.747, 9.214, 14.233], [0.081, 1.542, 14.3], [0.715, 6.711, 14.291], [-2.758, 7.229, 15.088], [-5.32, 5.947, 15.063], [1.739, 4.661, 15.092], [-0.192, 8.517, 15.138], [-0.831, 3.387, 15.133], [0.982, 2.981, 15.626], [-0.959, 6.835, 15.638], [-2.868, 10.665, 15.61], [-1.597, 1.716, 15.655], [-3.539, 5.557, 15.63], [0.058, 4.801, 16.533], [-1.86, 8.657, 16.515], [2.625, 6.09, 16.492], [-2.502, 3.539, 16.542], [-4.428, 7.373, 16.528], [0.973, 2.98, 17.408], [-0.959, 6.837, 17.414], [-2.882, 10.688, 17.397], [-1.591, 1.707, 17.428], [-3.522, 5.55, 17.414], [1.732, 4.68, 17.911], [-0.2, 8.526, 17.918], [-5.332, 5.957, 17.911], [-0.837, 3.396, 17.923], [-2.762, 7.244, 17.915], [-3.781, 9.255, 18.8], [0.718, 6.7, 18.807], [-1.212, 10.537, 18.805], [0.076, 1.574, 18.818], [-1.844, 5.414, 18.807], [1.724, 4.677, 19.697], [-0.199, 8.522, 19.7], [-5.324, 5.956, 19.696], [-0.837, 3.4, 19.703], [-2.764, 7.239, 19.7], [0.97, 2.986, 20.201], [-0.952, 6.829, 20.202], [-2.878, 10.668, 20.202], [-1.592, 1.698, 20.208], [-3.518, 5.551, 20.204], [0.052, 4.804, 21.104], [-1.854, 8.648, 21.098], [2.623, 6.077, 21.093], [-2.502, 3.515, 21.086], [-4.427, 7.371, 21.1], [0.96, 2.972, 21.978], [-0.952, 6.826, 21.982], [-2.873, 10.663, 21.982], [-1.593, 1.695, 21.986], [-3.506, 5.534, 21.984]]}}, {"contact_face": "(110)", "contact_strains_percent": [-0.5, -6.4], "area_angstrom2": 61.6, "formula": "B113P54Ru36", "electron_barrier_eV": 1.29, "hole_barrier_eV": 0.66, "interface_energy_J_per_m2": 1.87, "rough_electron_barriers_at_the_semiconductors_upper_and_lower_faces_from_the_field_in_its_middle_eV": [1.14, 1.45], "k_mesh": [4, 4, 1], "largest_force_eV_per_angstrom": 0.084, "relaxation_settled": true, "thickest_mixed_layer_angstrom": 0.0, "contact_atoms": 99, "contact_atoms_over_3.6_angstrom_from_the_semiconductors": 66, "structure_from_the_learned_potential": {"lattice_angstrom": [[6.409, 0.0, 0.0], [0.0, 9.614, 0.0], [-0.936, 2.248, 34.761]], "species": ["Ru", "Ru", "Ru", "Ru", "Ru", "Ru", "B", "B", "B", "B", "B", "B", "B", "B", "B", "B", "B", "B", "Ru", "Ru", "Ru", "Ru", "Ru", "Ru", "B", "B", "B", "P", "P", "P", "P", "P", "P", "B", "B", "B", "B", "B", "B", "P", "P", "P", "P", "P", "P", "B", "B", "B", "B", "B", "B", "P", "P", "P", "P", "P", "P", "B", "B", "B", "B", "B", "B", "P", "P", "P", "P", "P", "P", "B", "B", "B", "B", "B", "B", "P", "P", "P", "P", "P", "P", "B", "B", "B", "B", "B", "B", "P", "P", "P", "P", "P", "P", "B", "B", "B", "B", "B", "B", "P", "P", "P", "P", "P", "P", "B", "B", "B", "B", "B", "B", "P", "P", "P", "P", "P", "P", "B", "B", "B", "B", "B", "B", "P", "P", "P", "P", "P", "P", "B", "B", "Ru", "Ru", "Ru", "Ru", "Ru", "Ru", "B", "B", "B", "B", "B", "B", "B", "B", "B", "B", "B", "B", "Ru", "Ru", "Ru", "Ru", "Ru", "Ru", "B", "B", "B", "B", "B", "B", "B", "B", "B", "B", "B", "B", "Ru", "Ru", "Ru", "Ru", "Ru", "Ru", "B", "B", "B", "B", "B", "B", "B", "B", "B", "B", "B", "B", "Ru", "Ru", "Ru", "Ru", "Ru", "Ru", "B", "B", "B", "B", "B", "B", "B", "B", "B", "B", "B", "B"], "cartesian_positions_angstrom": [[0.665, 8.435, -14.972], [5.011, 2.038, -14.985], [2.871, 5.253, -14.874], [2.308, 1.428, -14.88], [0.152, 4.639, -14.866], [4.366, 7.822, -14.832], [0.609, 2.522, -14.425], [2.672, 8.942, -14.356], [5.425, 0.068, -14.341], [3.354, 3.259, -14.32], [1.136, 6.481, -14.298], [4.867, 5.753, -14.287], [1.593, 1.97, -12.947], [0.616, 7.614, -12.897], [5.534, 1.137, -12.878], [5.754, 5.154, -12.795], [3.048, 4.296, -12.76], [3.346, 8.314, -12.739], [6.242, 3.084, -12.605], [1.658, 9.507, -12.581], [3.662, 2.277, -12.46], [3.992, 6.24, -12.427], [1.354, 5.488, -12.41], [5.326, 8.772, -12.4], [1.793, 3.318, -11.839], [1.99, 7.477, -11.808], [4.551, 4.27, -11.782], [4.71, 3.15, -10.27], [1.638, 6.465, -10.247], [1.642, 0.441, -10.231], [4.794, 6.88, -10.216], [4.868, 9.179, -10.147], [1.61, 2.746, -10.05], [0.01, 6.484, -9.157], [6.358, 3.134, -9.108], [3.219, 0.015, -9.099], [3.204, 6.451, -9.082], [0.048, 9.619, -9.068], [3.198, 3.158, -9.012], [6.392, 4.817, -8.046], [3.212, 4.818, -7.979], [3.156, 8.03, -7.926], [0.054, 8.025, -7.926], [6.364, 1.583, -7.908], [3.264, 1.576, -7.891], [1.59, 4.82, -6.856], [4.814, 4.808, -6.842], [4.809, 8.027, -6.824], [1.605, 1.588, -6.808], [1.604, 8.013, -6.759], [4.816, 1.589, -6.739], [1.602, 3.214, -5.696], [1.598, 6.398, -5.672], [1.597, 0.002, -5.648], [4.815, 3.219, -5.668], [4.81, 6.41, -5.694], [4.811, -0.013, -5.644], [3.204, -0.002, -4.522], [3.204, 3.213, -4.543], [3.208, 6.403, -4.543], [6.41, -0.002, -4.517], [6.416, 3.211, -4.539], [6.406, 6.407, -4.539], [3.205, 1.602, -3.399], [3.205, 4.807, -3.399], [3.205, 8.012, -3.399], [6.409, 1.602, -3.399], [6.409, 4.807, -3.399], [6.409, 8.012, -3.399], [4.807, 8.012, -2.266], [4.807, 1.602, -2.266], [4.807, 4.807, -2.266], [1.602, 8.012, -2.266], [1.602, 1.602, -2.266], [1.602, 4.807, -2.266], [4.807, 9.614, -1.133], [4.807, 3.205, -1.133], [4.807, 6.409, -1.133], [1.602, 9.614, -1.133], [1.602, 3.205, -1.133], [1.602, 6.409, -1.133], [0.0, 6.409, 0.0], [0.0, 0.0, 0.0], [0.0, 3.205, 0.0], [3.205, 6.409, 0.0], [3.205, 0.0, 0.0], [3.205, 3.205, 0.0], [0.0, 8.012, 1.133], [0.0, 1.602, 1.133], [0.0, 4.807, 1.133], [3.205, 8.012, 1.133], [3.205, 1.602, 1.133], [3.205, 4.807, 1.133], [1.602, 4.807, 2.266], [1.602, 8.012, 2.266], [1.602, 1.602, 2.266], [4.807, 4.807, 2.266], [4.807, 8.012, 2.266], [4.807, 1.602, 2.266], [1.602, 6.409, 3.399], [1.602, 0.0, 3.399], [1.602, 3.205, 3.399], [4.807, 6.409, 3.399], [4.807, 0.0, 3.399], [4.807, 3.205, 3.399], [3.192, 3.195, 4.517], [3.197, 6.426, 4.532], [3.194, -0.005, 4.501], [0.009, 3.19, 4.547], [0.014, 6.418, 4.548], [0.009, 0.006, 4.562], [3.206, 4.805, 5.623], [3.19, 8.052, 5.668], [3.159, 1.566, 5.623], [0.039, 4.798, 5.663], [0.007, 8.017, 5.718], [0.004, 1.605, 5.737], [4.827, 4.794, 6.722], [4.707, 1.54, 6.753], [4.78, 8.022, 6.825], [1.638, 4.789, 6.83], [1.62, 8.063, 6.866], [1.652, 1.598, 6.89], [4.683, 3.176, 7.774], [4.716, 6.364, 7.85], [1.762, 6.406, 7.893], [4.707, 9.61, 7.97], [1.854, 3.227, 7.999], [1.572, 0.042, 8.146], [3.215, 6.039, 9.258], [5.539, 2.729, 9.388], [6.086, 0.509, 9.772], [3.675, 3.795, 9.84], [3.269, 9.511, 9.867], [5.228, 6.201, 10.054], [1.499, 7.061, 10.072], [1.065, 3.049, 10.136], [4.276, 1.721, 10.352], [6.006, 8.1, 10.365], [1.975, 5.01, 10.415], [1.585, 1.023, 10.402], [3.551, 7.47, 10.425], [5.711, 4.177, 10.456], [3.804, 2.812, 11.786], [5.97, 9.231, 11.79], [1.672, 6.041, 11.884], [2.307, 0.374, 11.87], [4.407, 6.781, 11.92], [0.144, 3.577, 11.968], [0.568, 1.439, 12.345], [4.833, 4.661, 12.386], [2.739, 7.908, 12.41], [4.29, 0.842, 12.442], [-0.002, 7.249, 12.459], [2.156, 4.077, 12.488], [2.574, 1.945, 12.871], [4.726, 8.368, 12.914], [0.434, 5.146, 12.926], [1.024, 9.098, 12.908], [5.283, 2.68, 12.923], [3.16, 5.907, 12.945], [0.709, 0.562, 14.357], [2.854, 6.983, 14.388], [4.977, 3.765, 14.374], [5.581, 7.733, 14.404], [1.312, 4.522, 14.411], [3.439, 1.313, 14.373], [1.733, 2.406, 14.83], [3.879, 8.828, 14.865], [6.012, 5.622, 14.853], [1.166, 8.202, 14.94], [3.308, 5.002, 14.961], [5.434, 1.785, 14.939], [5.872, 9.299, 15.399], [1.599, 6.098, 15.409], [3.725, 2.882, 15.392], [2.186, 0.43, 15.413], [4.331, 6.844, 15.431], [0.051, 3.636, 15.414], [1.866, 1.499, 16.86], [4.003, 7.915, 16.872], [6.144, 4.714, 16.861], [0.325, 8.664, 16.886], [2.472, 5.465, 16.896], [4.594, 2.245, 16.88], [2.891, 3.343, 17.332], [5.02, 0.142, 17.338], [0.766, 6.566, 17.349], [2.313, 9.132, 17.444], [4.463, 5.941, 17.45], [0.187, 2.727, 17.418], [0.608, 0.618, 17.891], [2.756, 7.038, 17.924], [4.892, 3.822, 17.869], [3.338, 1.363, 17.918], [5.483, 7.784, 17.918], [1.217, 4.582, 17.898], [3.028, 2.437, 19.363], [5.143, 8.849, 19.356], [0.926, 5.667, 19.35], [1.457, 9.601, 19.399], [3.636, 6.415, 19.404], [5.773, 3.184, 19.355]]}, "structure_relaxed_in_r2scan": {"lattice_angstrom": [[6.409, 0.0, 0.0], [0.0, 9.614, 0.0], [-0.937, 2.196, 34.753]], "species": ["Ru", "Ru", "Ru", "Ru", "Ru", "Ru", "B", "B", "B", "B", "B", "B", "B", "B", "B", "B", "B", "B", "Ru", "Ru", "Ru", "Ru", "Ru", "Ru", "B", "B", "B", "P", "P", "P", "P", "P", "P", "B", "B", "B", "B", "B", "B", "P", "P", "P", "P", "P", "P", "B", "B", "B", "B", "B", "B", "P", "P", "P", "P", "P", "P", "B", "B", "B", "B", "B", "B", "P", "P", "P", "P", "P", "P", "B", "B", "B", "B", "B", "B", "P", "P", "P", "P", "P", "P", "B", "B", "B", "B", "B", "B", "P", "P", "P", "P", "P", "P", "B", "B", "B", "B", "B", "B", "P", "P", "P", "P", "P", "P", "B", "B", "B", "B", "B", "B", "P", "P", "P", "P", "P", "P", "B", "B", "B", "B", "B", "B", "P", "P", "P", "P", "P", "P", "B", "B", "Ru", "Ru", "Ru", "Ru", "Ru", "Ru", "B", "B", "B", "B", "B", "B", "B", "B", "B", "B", "B", "B", "Ru", "Ru", "Ru", "Ru", "Ru", "Ru", "B", "B", "B", "B", "B", "B", "B", "B", "B", "B", "B", "B", "Ru", "Ru", "Ru", "Ru", "Ru", "Ru", "B", "B", "B", "B", "B", "B", "B", "B", "B", "B", "B", "B", "Ru", "Ru", "Ru", "Ru", "Ru", "Ru", "B", "B", "B", "B", "B", "B", "B", "B", "B", "B", "B", "B"], "cartesian_positions_angstrom": [[0.698, 8.488, -14.915], [5.036, 2.096, -14.979], [2.885, 5.301, -14.848], [2.329, 1.464, -14.856], [0.172, 4.672, -14.857], [4.383, 7.868, -14.875], [0.628, 2.571, -14.382], [2.726, 8.98, -14.318], [5.442, 0.126, -14.337], [3.375, 3.301, -14.296], [1.158, 6.522, -14.27], [4.896, 5.819, -14.289], [1.567, 1.953, -12.876], [0.636, 7.622, -12.834], [5.599, 1.196, -12.803], [5.768, 5.236, -12.776], [3.075, 4.323, -12.726], [3.369, 8.332, -12.665], [6.254, 3.166, -12.598], [1.686, 9.512, -12.57], [3.699, 2.298, -12.47], [4.004, 6.272, -12.423], [1.383, 5.507, -12.436], [5.367, 8.824, -12.481], [1.8, 3.339, -11.841], [2.007, 7.498, -11.762], [4.572, 4.295, -11.781], [4.692, 3.162, -10.263], [1.63, 6.459, -10.231], [1.648, 0.436, -10.223], [4.76, 6.853, -10.195], [4.863, 9.152, -10.172], [1.602, 2.769, -10.043], [-0.007, 6.465, -9.157], [6.344, 3.135, -9.111], [3.231, 0.0, -9.115], [3.192, 6.427, -9.067], [0.04, 9.602, -9.097], [3.192, 3.167, -9.007], [6.384, 4.809, -8.038], [3.204, 4.811, -7.959], [3.155, 8.025, -7.928], [0.044, 8.016, -7.939], [6.356, 1.568, -7.926], [3.264, 1.567, -7.905], [1.581, 4.812, -6.85], [4.811, 4.803, -6.837], [4.806, 8.024, -6.827], [1.598, 1.58, -6.821], [1.597, 8.01, -6.766], [4.814, 1.582, -6.747], [1.597, 3.204, -5.7], [1.593, 6.395, -5.674], [1.593, -0.0, -5.655], [4.815, 3.213, -5.672], [4.809, 6.408, -5.695], [4.806, -0.017, -5.649], [3.2, -0.003, -4.525], [3.201, 3.21, -4.545], [3.206, 6.403, -4.544], [6.406, -0.003, -4.52], [6.414, 3.206, -4.538], [6.403, 6.408, -4.538], [3.205, 1.602, -3.399], [3.205, 4.807, -3.399], [3.205, 8.012, -3.399], [6.409, 1.602, -3.399], [6.409, 4.807, -3.399], [6.409, 8.012, -3.399], [4.807, 8.012, -2.266], [4.807, 1.602, -2.266], [4.807, 4.807, -2.266], [1.602, 8.012, -2.266], [1.602, 1.602, -2.266], [1.602, 4.807, -2.266], [4.807, 9.614, -1.133], [4.807, 3.205, -1.133], [4.807, 6.409, -1.133], [1.602, 9.614, -1.133], [1.602, 3.205, -1.133], [1.602, 6.409, -1.133], [0.0, 6.409, 0.0], [0.0, 0.0, 0.0], [0.0, 3.205, 0.0], [3.205, 6.409, 0.0], [3.205, 0.0, 0.0], [3.205, 3.205, 0.0], [0.0, 8.012, 1.133], [0.0, 1.602, 1.133], [0.0, 4.807, 1.133], [3.205, 8.012, 1.133], [3.205, 1.602, 1.133], [3.205, 4.807, 1.133], [1.602, 4.807, 2.266], [1.602, 8.012, 2.266], [1.602, 1.602, 2.266], [4.807, 4.807, 2.266], [4.807, 8.012, 2.266], [4.807, 1.602, 2.266], [1.602, 6.409, 3.399], [1.602, 0.0, 3.399], [1.602, 3.205, 3.399], [4.807, 6.409, 3.399], [4.807, 0.0, 3.399], [4.807, 3.205, 3.399], [3.191, 3.194, 4.52], [3.197, 6.426, 4.534], [3.193, 0.001, 4.503], [0.01, 3.193, 4.552], [0.017, 6.416, 4.545], [0.008, 0.006, 4.566], [3.211, 4.805, 5.627], [3.194, 8.057, 5.661], [3.156, 1.574, 5.636], [0.041, 4.807, 5.665], [0.009, 8.012, 5.709], [0.002, 1.605, 5.736], [4.83, 4.798, 6.731], [4.708, 1.549, 6.76], [4.782, 8.021, 6.82], [1.647, 4.795, 6.836], [1.622, 8.085, 6.862], [1.637, 1.607, 6.909], [4.735, 3.18, 7.773], [4.676, 6.364, 7.842], [1.772, 6.431, 7.874], [4.708, 9.615, 7.958], [1.852, 3.25, 8.02], [1.57, 0.043, 8.155], [3.208, 5.992, 9.262], [5.569, 2.723, 9.369], [6.085, 0.493, 9.794], [3.661, 3.782, 9.818], [3.284, 9.508, 9.848], [5.215, 6.194, 10.048], [1.466, 7.044, 10.037], [1.066, 3.024, 10.152], [4.291, 1.699, 10.304], [5.98, 8.097, 10.334], [1.937, 4.989, 10.348], [1.592, 0.98, 10.397], [3.529, 7.457, 10.414], [5.727, 4.173, 10.44], [3.813, 2.798, 11.771], [5.975, 9.226, 11.801], [1.669, 6.031, 11.852], [2.315, 0.354, 11.856], [4.397, 6.767, 11.901], [0.135, 3.561, 11.937], [0.568, 1.432, 12.343], [4.824, 4.651, 12.371], [2.728, 7.894, 12.404], [4.3, 0.832, 12.449], [-0.014, 7.237, 12.443], [2.156, 4.064, 12.478], [2.574, 1.933, 12.86], [4.715, 8.355, 12.906], [0.43, 5.14, 12.907], [1.019, 9.076, 12.9], [5.277, 2.66, 12.902], [3.146, 5.89, 12.924], [0.728, 0.554, 14.347], [2.86, 6.974, 14.369], [4.993, 3.761, 14.355], [5.578, 7.724, 14.382], [1.313, 4.516, 14.387], [3.445, 1.306, 14.358], [1.742, 2.412, 14.845], [3.872, 8.824, 14.864], [6.014, 5.624, 14.857], [1.167, 8.181, 14.937], [3.309, 4.981, 14.945], [5.448, 1.77, 14.93], [5.872, 9.287, 15.405], [1.601, 6.086, 15.416], [3.738, 2.874, 15.396], [2.182, 0.419, 15.419], [4.318, 6.831, 15.432], [0.047, 3.625, 15.417], [1.886, 1.498, 16.86], [4.019, 7.912, 16.872], [6.169, 4.712, 16.862], [0.332, 8.662, 16.881], [2.477, 5.464, 16.89], [4.61, 2.245, 16.874], [2.908, 3.352, 17.339], [5.031, 0.148, 17.336], [0.771, 6.567, 17.363], [2.323, 9.117, 17.432], [4.472, 5.922, 17.431], [0.204, 2.709, 17.416], [0.618, 0.61, 17.92], [2.767, 7.032, 17.943], [4.915, 3.818, 17.885], [3.343, 1.36, 17.922], [5.483, 7.779, 17.929], [1.224, 4.572, 17.924], [3.052, 2.444, 19.368], [5.171, 8.848, 19.368], [0.951, 5.664, 19.376], [1.472, 9.591, 19.415], [3.647, 6.41, 19.415], [5.796, 3.182, 19.369]]}}], "notes_on_the_results": {"notes": ["the chemical potentials given are in the middle of the range that the two crystals allow; the search could add or remove atoms at those, as if from a reservoir, and the interface energy includes what that gained; had the two crystals been their only source, with pure elements left over, the same cells would give about 2.4 J/m², or less if those elements reacted in turn"]}, "run_times": ["structure search with the learned potential PET-MAD, 2 runs (203 to 211 atoms): 838 to 991 s each on 16 vCPUs (AMD EPYC, Intel Xeon).", "r²SCAN relaxation in our DFT code, 2 runs (203 to 211 atoms): 167 to 222 s each on 16 vCPUs (AMD EPYC).", "r²SCAN single point in our DFT code (211 atoms): 611 s on 16 vCPUs (AMD EPYC).", "r²SCAN single point in our DFT code (203 atoms): 155 s on 16 vCPUs (Intel Xeon)."]}